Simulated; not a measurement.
{"step": "SiIOH* → OH* + SiI*", "face": "tetragonal MoSi₂(112)", "about": "Part of a network of reactions for the thermal atomic layer deposition of MoSi2 on itself. The slab was cut from the crystal at rev-vdW-DF2's lattice (a = 3.215, c = 7.867 Å), and is 8.3 Å thick, with its lowest 57% of atoms held and Si outermost. In rev-vdW-DF2 it had the lowest surface energy of 19 endings of 9 low-index faces that aren't polar, each in its smallest cell, at chemical potentials midway between those of the film's equilibria with its two neighbouring solids. In rev-vdW-DF2's tests of this slab with Cl, CO and an adatom, a finer k-mesh than the energies' moved an energy of adsorption by up to 0.02 eV (1.8%), a wider cell (where the site was the same) by 0.03 eV (2.3%), and more held layers by 0.09 eV (7.4%), where the percentages are of those energies' mean size. Its outer atoms shift off their symmetric places, in patterns that lie within 0.02 eV a cell of one another. The film is taken to be this form of the crystal, though it may grow in another, or be amorphous.", "method": "Plane-wave PAW DFT in our DFT code. rev-vdW-DF2 made the structures and vibrations, from starts that learned potentials proposed, and r²SCAN+rVV10, optB88-vdW and RPBE are single points on those structures. optB88-vdW is close kin to rev-vdW-DF2, so their agreement shows little, and RPBE has no dispersion, so it binds large fragments too weakly. A star marks what is adsorbed. Each fragment is alone in its cell on a clean face, where a film that grows is crowded and rough. Energies are electronic, with no zero-point energy unless they say so. The slab is Mo24Si60, with its lowest 48 atoms held, in a cell of 1.24 nm² by 25 Å, with a dipole correction. Its k-mesh is 2×2 shifted for structures and 3×3 for energies, which are extrapolated from a Gaussian smearing of 0.2 eV. Each energy had a search for lower electronic states. rev-vdW-DF2's also tested for a magnet, and the other methods have spin only where it found one. Wavenumbers are with the slab held still, so by the reduced mass the stretch of a bond to one of its atoms is too low, by up to about half where that atom is much the lighter. Reactants and products are each at their lowest found, and apart, from runs that aren't among those timed here. Atoms count as bonded within 1.22 times the sum of their covalent radii plus 0.1 Å, and hollows of different stacking aren't told apart.", "search": "The learned potential PET-MAD began 18 scans and 40 guesses with the bonds half made, and refined the lowest, which it also tried at 24 other places. Another learned potential climbed from 32 copies of the lowest tops. DFT tried 2 of the lowest paths, and a lower one may exist. Moves between sites and conformers are taken to be faster than the step. One calculator jumped between all these structures, which is the likely cause of any warning on its trajectory's energy.", "known_errors": ["Against 15 barriers of small molecules on Ru, Rh, Ir and NiAl, derived from measurements (three are those of functionals that match molecular beams, one of them RPBE), the mean absolute error was 0.41 eV (46% of the mean size) in rev-vdW-DF2, 0.50 (55%) in r²SCAN+rVV10, 0.35 (39%) in optB88-vdW and 0.16 (18%) in RPBE. On average rev-vdW-DF2 put the 7 from the gas 0.56 eV (77%) too low, the 5 splittings on the surface 0.29 eV (31%) too low and the 3 recombinations 0.28 eV (22%) too high. In rev-vdW-DF2, 29 differences between them of over 0.2 eV (0.87 on average) were 58% off, and 86% had the right sign. So rev-vdW-DF2 missed our pass mark (0.2 eV and 25%, with differences under 50% off and 85% right in sign). RPBE met it. Trends between faces are barely tested. No measured case had a halogen, a precursor or a large ligand, or was on Mo or a silicide.", "A random 162 steps were searched again on PET-MAD alone, about three times as hard and from another seed. In rev-vdW-DF2 its top was over 0.1 eV lower (about 14% of a typical barrier) in 24, and that much higher in 11. Only 10 of the lower ones were converged saddles that lead to the products, and those were at most 0.5 eV lower.", "As a test of the program alone, VASP made r²SCAN+rVV10 single points on the same structures for 1099 steps of smaller fragments without spin. Its barriers differed from our DFT code's by a mean 0.004 eV (0.6% of their mean size), and by at most 0.03."], "outcome": "The top is a saddle that was converged on DFT's forces, with a negative curvature along its mode. DFT relaxations from its two sides gave the structures before and after it. Those could stop at 0.05 eV/Å, so either may be a shelf and no true minimum.", "top_above_the_reactants_eV": {"rev-vdW-DF2": 0.37, "r²SCAN+rVV10": 0.46, "optB88-vdW": 0.4, "RPBE": 0.4, "range": "0.09 eV, 22% of their mean size (0.09 eV without RPBE)"}, "reaction_energy_eV": {"rev-vdW-DF2": -0.25, "r²SCAN+rVV10": -0.28, "optB88-vdW": -0.16, "RPBE": -0.35, "range": "0.19 eV, 73% of their mean size (0.12 eV without RPBE)", "signs": "agree"}, "rates": {"about": "By transition-state theory, at kT/h over the highest in free energy of the top and the two sides, with no tunnelling, diffusion or count of equivalent paths. Where two fragments meet, a constant is per site, and is to be multiplied by both coverages. The adsorbate's atoms vibrate harmonically on a rigid slab, with imaginary modes and those under 50 cm⁻¹ raised to that, which understates the entropy of what is loosely bound.", "°C": [200, 300, 400], "forward": {"rev-vdW-DF2_zero_point_change_to_the_top_eV": -0.02, "rev-vdW-DF2_prefactor_over_the_top_at_300_°C_per_s": "2.3e+12", "log10_rate_constant_per_s": {"rev-vdW-DF2": [8.6, 9.2, 9.7], "r²SCAN+rVV10": [7.6, 8.5, 9.0], "optB88-vdW": [8.2, 8.9, 9.5], "RPBE": [8.2, 9.0, 9.5], "range": [1.0, 0.7, 0.7], "range_without_RPBE": [1.0, 0.7, 0.7]}}, "backward": {"rev-vdW-DF2_zero_point_change_to_the_top_eV": 0.0, "rev-vdW-DF2_prefactor_over_the_top_at_300_°C_per_s": "1.8e+12", "log10_rate_constant_per_s": {"rev-vdW-DF2": [5.7, 6.8, 7.6], "r²SCAN+rVV10": [4.3, 5.7, 6.7], "optB88-vdW": [6.3, 7.3, 8.0], "RPBE": [4.2, 5.6, 6.6], "range": [2.1, 1.7, 1.4], "range_without_RPBE": [2.0, 1.6, 1.3]}}}, "in_rev-vdW-DF2": {"apart": {"SiIOH*": "Si to 1 Mo and 1 Si", "OH*": "O to 1 Si", "SiI*": "Si to 1 Mo and 4 Si"}, "along_the_path": {"before": {"eV_against_the_top_on_the_structures_mesh": -0.3, "parting_O1–Si3_Å": 1.67, "bonded": "Si to 1 Mo and 1 Si"}, "top": {"eV_against_the_top_on_the_structures_mesh": 0.0, "parting_O1–Si3_Å": 1.77, "bonded": "O to 1 Si; Si to 1 Mo and 3 Si"}, "after": {"eV_against_the_top_on_the_structures_mesh": -0.73, "parting_O1–Si3_Å": 3.33, "bonded": "O to 1 Si; Si to 1 Mo and 2 Si"}}, "at_the_top": {"bonds_to_the_slab_Å": {"O1–Si(s)": [2.24], "Si3–Si(s)": [2.4, 2.82, 2.88], "Si3–Mo(s)": [2.47]}, "own_bonds_Å": {"O1–H2": 0.98, "O1–Si3": 1.77, "Si3–I4": 2.53}, "bader_charge_e": -0.3, "bader_charges_e": {"O1": -1.37, "H2": 0.57, "Si3": 0.98, "I4": -0.47}, "work_function_eV": {"clean": 4.58, "with_it": 4.4}, "d_band_centre_of_the_bonded_atoms_when_clean_eV": -0.28, "largest_move_of_a_slab_atom_Å": 0.73, "wavenumbers_cm-1": "114i 25 37 80 190 201 266 365 417 616 887 3576", "structure_Å": "O1 0.00 0.00 1.90; H2 -0.11 -0.27 2.84; Si3 1.62 0.33 1.27; I4 2.94 -1.03 2.94; Si(s) -0.63 -0.91 -0.04; Mo(s) 1.24 0.26 -1.17; Si(s) 3.64 -0.55 -0.50; Si(s) 2.59 2.29 0.29"}}, "doubts": ["Some of these results are doubtful; see the notes after them."], "notes_on_the_results": {"doubts": ["SiI* moves distant atoms of the slab by up to 0.43 Å, so its energy may include a change of the face itself."]}, "run_times": ["a search for a fragment's poses with the learned potential PET-MAD (88 atoms): 526 s on 16 vCPUs (AMD EPYC).", "a search for a step's saddles with the learned potential PET-MAD (88 atoms): 1,386 s on 16 vCPUs (Intel Xeon).", "rev-vdW-DF2 search for a saddle and its ends in our DFT code, with the learned potential PET-MAD choosing the steps, 3 runs (88 atoms): 131 to 1,015 s each on 16 vCPUs (AMD EPYC, Intel Xeon).", "rev-vdW-DF2 relaxation of a slab in our DFT code (84 atoms): 23 s on 16 vCPUs (AMD EPYC).", "rev-vdW-DF2 single point on a slab in our DFT code, with a search for lower electronic states, 3 runs (84 to 88 atoms): 16 to 296 s each on 16 vCPUs (AMD EPYC, Intel Xeon).", "r²SCAN+rVV10 single point on a slab in our DFT code, with a search for lower electronic states, 2 runs (84 to 88 atoms): 92 to 111 s each on 16 vCPUs (AMD EPYC).", "optB88-vdW single point on a slab in our DFT code, with a search for lower electronic states, 2 runs (84 to 88 atoms): 28 to 29 s each on 16 vCPUs (AMD EPYC).", "RPBE single point on a slab in our DFT code, with a search for lower electronic states, 2 runs (84 to 88 atoms): 41 to 85 s each on 16 vCPUs (AMD EPYC, Intel Xeon).", "searches for saddles and their ends with a learned potential, and not DFT (88 atoms): 9 s on one shared H100.", "rev-vdW-DF2 relaxation of a held top in our DFT code, with the learned potential PET-MAD choosing the steps (88 atoms): 342 s on 16 vCPUs (Intel Xeon).", "rev-vdW-DF2 force constants of an adsorbate by finite differences in our DFT code (88 atoms): 613 s on 16 vCPUs (Intel Xeon)."]}